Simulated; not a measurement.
{"formula": "Sc2CoInC", "space_group": "P4/mmm", "property": "relaxed structure and formation energy", "method": {"name": "r²SCAN", "program": "dft", "known_error": "On magnetic metals in our tests, it missed measured formation enthalpies by 0.08 eV per atom and volumes by 2% on average. Its competing phases and elements may have used any of our builds. Put on one zero, their energies agreed within 0.13 meV per atom in nine of ten, but about one magnetic run in fifty ended in another state."}, "notes": ["A learned potential took the relaxation's first steps, and DFT finished it. No distortion of lower symmetry was looked for, except any that an order of spins or orbitals brings, so the crystal may be unstable against one.", "The hull is built from a list of measured and predicted phases of these elements, in the same method. Most of those were relaxed by a learned potential and then loosely by DFT, which in a few left the potential's cell as it was.", "In our tests the cohesive energies of 22 transition metals missed by 0.4 eV per atom on average, and a compound carries its elements' errors in proportion.", "The states at the Fermi level are averaged over about 0.1 eV.", "Our list of phases has no other structure of this formula, so none was compared.", "r²SCAN puts the magnetic metals Cr, Fe and Co too low in energy beside many of their compounds, so one that has been made can seem unstable, most of all where that element is among its competing phases. In our tests, the formation energies of CoSb, Co₂P, Zr₂Co, HfCo₂, FeGe, FeSi and Cr₃Si lay about 0.1 to 0.2 eV per atom above measured ones, but those of Pt's alloys with Cr or Fe (CrPt₃, FePt, FePt₃ and Fe₃Pt) lay about as far below.", "r²SCAN can give a metal moments that are too large, or that the real one lacks, and can choose the wrong order."], "values": {"formation_energy_eV_per_atom": -0.472, "energy_above_hull_meV_per_atom": 83, "cohesive_energy_eV_per_atom": 5.03, "band_gap_eV": 0.0, "states_at_fermi_level_per_eV_per_atom": 0.48, "unenhanced_sommerfeld_coefficient_mJ_per_K2_per_mol_of_atoms": 1.14, "density_g_per_cm3": 5.67, "volume_Å3_per_atom": 16.16, "magnetic_order": "antiferromagnetic", "kind_of_order_is_decided_in_this_method": true, "net_moment_μB_per_formula_unit": 0.0, "dimensions_of_bonding": 3, "is_polar": false, "nearest_neighbours_Å": {"Co–C": 1.92, "Sc–C": 2.29, "Sc–In": 2.99}, "neighbours": {"Sc": "2 C at 2.29 Å (180° apart), 4 Co at 2.99 Å, 4 In at 2.99 Å and 4 Sc at 3.25 Å", "Co": "2 C at 1.92 Å (180° apart), 8 Sc at 2.99 Å and 4 In at 3.25 Å", "In": "8 Sc at 2.99 Å and 4 Co at 3.25 Å [cuboctahedron]", "C": "2 Co at 1.92 Å (180° apart) and 4 Sc at 2.29 Å [CCo₂Sc₄ octahedron]"}, "shortest_distances_of_other_pairs_Å": {"Co–Co": 3.83, "In–In": 3.83}, "lowest_mixture_of_other_formulas": [{"formula": "Sc3InC", "space_group": "Pm-3m", "share_of_atoms": 0.478, "formation_energy_eV_per_atom": -0.812, "structure_is_from": "the Materials Project"}, {"formula": "Sc3CoC4", "space_group": "Immm", "share_of_atoms": 0.209, "formation_energy_eV_per_atom": -0.535, "structure_is_from": "the Materials Project"}, {"formula": "Co", "share_of_atoms": 0.174}, {"formula": "ScIn3", "space_group": "Pm-3m", "share_of_atoms": 0.139, "formation_energy_eV_per_atom": -0.396, "structure_is_from": "the Materials Project"}], "energy_above_that_mixture_meV_per_atom": 83}, "structure": {"cell": {"a": 4.59, "c": 3.835}, "sites": [["Sc", "2e", 0, 0.5, 0.5], ["Co", "1a", 0, 0, 0], ["In", "1c", 0.5, 0.5, 0], ["C", "1b", 0, 0, 0.5]], "relaxed_in": "r²SCAN", "before_relaxation": {"source": "a calculated one from the Alexandria database", "space_group": "P4/mmm", "cell": {"a": 4.619, "c": 3.785}, "sites": [["Sc", "2e", 0, 0.5, 0.5], ["Co", "1a", 0, 0, 0], ["In", "1c", 0.5, 0.5, 0], ["C", "1b", 0, 0, 0.5]]}}, "notes_on_the_results": {"notes": ["The formation energy is relative to hcp Sc (ferromagnetic in r²SCAN, unlike the real metal; the moments lower that metal by about 40 meV per Sc atom), ferromagnetic fcc Co (lower in r²SCAN than its usual form), tetragonal In and graphite."]}, "run_times": {"relaxation_and_ground_state": ["The learned potential PET-OMat, first guess at the structure, which DFT may not use (5 atoms): 9 s on 4 vCPUs (AMD EPYC).", "r²SCAN single point, 12 runs: from 5 s (5 atoms, 108 k-points, spin-polarised) to 38 s (10 atoms, 288 k-points, spin-polarised, light settings) on 4 vCPUs, summing to 2.6 min.", "r²SCAN single point (10 atoms, 560 k-points, spin-polarised): 14 s on 16 vCPUs (AMD EPYC).", "r²SCAN relaxation (5 atoms, 448 k-points, spin-polarised, 5 steps): 11 s on 4 vCPUs (AMD EPYC).", "r²SCAN relaxation, 2 runs (10 atoms, spin-polarised, 5 steps): 9 s (240 k-points) and 23 s (256 k-points) on 16 vCPUs.", "r²SCAN single point with band energies (10 atoms, 560 k-points, bands at 236 k-points, spin-polarised): 21 s on 16 vCPUs (AMD EPYC).", "Together these used 30 vCPU-minutes."]}}